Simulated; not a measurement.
{"formula": "ZrO2", "space_group": "Fm-3m", "property": "relaxed structure and ground state", "method": {"name": "LDA", "program": "dft", "in_general": "The crystal is relaxed with density functional theory in a plane-wave PAW code, using LDA, the local density approximation, with spin. DFT starts from a learned potential's guess (PET-MAD or PET-OMat) where that lies near the starting structure, and from the starting structure too where the guess goes far. A few collinear magnetic orders are tried wherever a moment survives, and the relaxation keeps the starting symmetry unless such an order lowers it. All this is at 0 K, for perfectly ordered crystals, without zero-point energy, spin–orbit coupling, a Hubbard U or long-range dispersion forces.", "caveats": ["Its PAW files were made for PBE, and in tests two programs' LDA formation energies typically differed by 0.01 eV per atom, and by 0.02 in oxides.", "Pure ZrO₂ is cubic only when very hot. Cubic crystals measured at room temperature usually hold Y or Ca, with O vacancies. This is the pure oxide."]}, "values": {"volume_Å3_per_atom": 10.58, "density_g_per_cm3": 6.45, "formation_energy_eV_per_atom": -3.788, "band_gap_eV": 3.35, "least_direct_gap_eV": 3.79, "magnetic_order": "none"}, "structure": {"cell": {"a": 5.026}, "sites": [["Zr", "4a", 0, 0, 0], ["O", "8c", 0.25, 0.25, 0.25]], "relaxed_in": "LDA", "starting_structure": "a measured one from the Crystallography Open Database", "before_relaxation": {"space_group": "Fm-3m", "cell": {"a": 5.09}, "sites": [["Zr", "4a", 0, 0, 0], ["O", "8c", 0.25, 0.25, 0.25]]}}, "measured": ["Measured at an unlisted temperature: a = 5.090 Å (Katz, Journal of the American Ceramic Society 54, 531, 1971; COD 1521753). The relaxed volume is 3.7% smaller."], "notes_on_the_results": {"notes": ["Relaxed ZrO₂: space group Fm-3m, 3 atoms in the primitive cell, 10.58 Å³ per atom, 6.45 g/cm³", "Neighbours: Zr has 8 O at 2.18 Å [ZrO₈ cube]. O has 4 Zr at 2.18 Å. The shortest Zr–Zr distance is 3.55 Å.", "Formation energy: −3.788 eV per atom, from ω-Zr (space group P6/mmm; LDA puts this form 15 meV per atom lower than hcp Zr) and O₂ molecules.", "Magnetism: no moments survive from a start with parallel spins.", "Band gap (LDA): 3.35 eV, indirect, from X to Γ. The least direct gap is 3.79 eV, at X."]}, "run_times": {"this_calculation": ["LDA single point, 2 runs (3 atoms): 1 s (11×11×11 k-mesh) and 2 s (7×7×7 k-mesh, spin-polarised) on 4 vCPUs (Intel Xeon).", "LDA relaxation (3 atoms, 7×7×7 k-mesh, 4 steps): 2 s on 4 vCPUs (Intel Xeon).", "LDA single point with band energies, 2 runs (3 atoms, 7×7×7 k-mesh): 1 s (bands at 73 k-points) and 1 s (bands at 5 k-points) on 4 vCPUs (Intel Xeon).", "Together these used 28 vCPU-seconds."]}}